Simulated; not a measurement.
{"formula": "Zr2Ir12Si7", "space_group": "P-3", "property": "relaxed structure and formation energy", "method": {"name": "r²SCAN", "program": "our DFT code", "known_error": "On alloys and other crystals with few anions or none in our tests, it missed measured formation enthalpies by 0.05 eV per atom and volumes by 1.5% on average. Its competing phases and elements may have used any of our builds. Put on one zero, their energies agreed within 0.13 meV per atom in nine of ten, but about one magnetic run in fifty ended in another state."}, "notes": ["A learned potential took the relaxation's first steps, and DFT finished it. No distortion of lower symmetry was looked for, except any that an order of spins or orbitals brings, so the crystal may be unstable against one.", "The values with spin–orbit coupling rest on a further run, with no atom moved. All the others leave it out. In our tests on six compounds, our DFT code and VASP differed by 0.01 eV per atom on average in the coupling's effect on the formation energy.", "The hull is built from a list of measured and predicted phases of these elements, in the same method. Most of those were relaxed by a learned potential and then loosely by DFT, which in a few left the potential's cell as it was.", "In our tests the cohesive energies of 22 transition metals missed by 0.4 eV per atom on average, and a compound carries its elements' errors in proportion.", "The states at the Fermi level are averaged over about 0.1 eV.", "A label such as Ir1 counts that element's sites, in the structure's order.", "The formation energy is relative to ω-Zr (lower in r²SCAN than its usual form), fcc Ir and diamond Si.", "Our list of phases has no other structure of this formula, so none was compared."], "values": {"formation_energy_eV_per_atom": -0.843, "energy_above_hull_meV_per_atom": 0, "cohesive_energy_eV_per_atom": 7.01, "band_gap_eV": 0.0, "states_at_fermi_level_per_eV_per_atom": 0.14, "unenhanced_sommerfeld_coefficient_mJ_per_K2_per_mol_of_atoms": 0.33, "density_g_per_cm3": 14.49, "volume_Å3_per_atom": 14.66, "magnetic_order": "none", "formation_energy_with_spin_orbit_eV_per_atom": -0.816, "band_gap_with_spin_orbit_eV": 0.0, "states_at_fermi_level_with_spin_orbit_per_eV_per_atom": 0.16, "dimensions_of_bonding": 3, "is_polar": false, "nearest_neighbours_Å": {"Ir–Si": 2.32, "Zr–Si": 3.01}, "neighbours": {"Zr": "6 Si at 3.01 Å and 12 Ir (6 at 3.04, 3 at 3.35 and 3 at 3.46 Å)", "Ir1": "4 Si at 2.32 to 2.54 Å, 5 Ir at 2.78 to 2.81 Å and 3 Zr (2 at 3.04 and 1 at 3.46 Å)", "Ir2": "4 Si (2 at 2.41, 1 at 2.44 and 1 at 2.45 Å), 7 Ir at 2.78 to 2.96 Å and 1 Zr at 3.35 Å", "Si1": "6 Ir at 2.41 Å", "Si2": "7 Ir at 2.32 to 2.54 Å and 2 Zr at 3.01 Å"}, "shortest_distances_of_other_pairs_Å": {"Si–Si": 3.64, "Zr–Zr": 3.82}, "lowest_mixture_of_other_formulas": [{"formula": "Ir3Si2", "space_group": "P-3m1", "share_of_atoms": 0.566, "formation_energy_eV_per_atom": -0.68, "structure_is_by_analogy": true}, {"formula": "Zr3Ir7Si4", "space_group": "C2/m", "share_of_atoms": 0.375, "formation_energy_eV_per_atom": -1.044, "structure_is_by_analogy": true}, {"formula": "ZrIr3", "space_group": "Pm-3m", "share_of_atoms": 0.059, "formation_energy_eV_per_atom": -0.802, "structure_is_from": "the Materials Project"}], "energy_above_that_mixture_meV_per_atom": -19}, "structure": {"cell": {"a": 9.652, "c": 3.815}, "sites": [["Zr", "2d", "1/3", "2/3", 0.2474], ["Ir", "6g", 0.0689, 0.4476, 0.7484], ["Ir", "6g", 0.1202, 0.2657, 0.245], ["Si", "1a", 0, 0, 0], ["Si", "6g", 0.1155, 0.7082, 0.7475]], "relaxed_in": "r²SCAN", "before_relaxation": {"source": "a guess, made by putting other elements into another crystal's structure, and relaxing or resizing it with learned potentials", "space_group": "P-3", "cell": {"a": 9.61, "c": 3.863}, "sites": [["Zr", "2d", "1/3", "2/3", 0.2477], ["Ir", "6g", 0.0698, 0.4491, 0.7484], ["Ir", "6g", 0.1191, 0.2659, 0.2455], ["Si", "1a", 0, 0, 0], ["Si", "6g", 0.1154, 0.7091, 0.748]]}}, "notes_on_the_results": {"notes": ["The relaxed crystal is itself among the listed phases, one built by analogy with a form of Zr₂Ni₁₂Si₇.", "No lower state came from starting with parallel spins."]}, "run_times": {"relaxation_and_ground_state": ["The learned potential PET-MAD, first guess at the structure, which DFT may not use (21 atoms): 16 s on 4 vCPUs (AMD EPYC).", "Our DFT code, r²SCAN single point (21 atoms, 36 k-points, spin-polarised): 20 s on 4 vCPUs (AMD EPYC).", "Our DFT code, r²SCAN single point, 4 runs (21 atoms): from 9 s (144 k-points, light settings) to 30 s (325 k-points) on 16 vCPUs (Intel Xeon), summing to 72 s.", "Our DFT code, r²SCAN relaxation (21 atoms, 144 k-points, 6 steps): 23 s on 16 vCPUs (Intel Xeon).", "Our DFT code, r²SCAN single point with band energies (21 atoms, 160 k-points, bands at 128 k-points): 22 s on 16 vCPUs (Intel Xeon).", "Our DFT code, r²SCAN single point with density of states (21 atoms, 81 k-points, 648-point k-mesh for the density of states): 25 s on 16 vCPUs (Intel Xeon).", "Our DFT code, r²SCAN+SOC single point with density of states (21 atoms, 81 k-points, 648-point k-mesh for the density of states): 83 s on 16 vCPUs (Intel Xeon).", "Together these used 62 vCPU-minutes."]}}